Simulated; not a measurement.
{"formula": "Li2SrNb2O7", "space_group": "I4/mmm", "property": "large polarons", "method": {"name": "r²SCAN, by Fröhlich's model and Feynman's solution of it, from the band masses, the Born charges and the vibrations at Γ", "program": "dft", "known_error": "In our tests on six simple semiconductors and halides, the electrons' coupling lay within 20% of the value that follows from measurements in five (listed by Devreese, arXiv:cond-mat/0004497) and was half of it in CuCl (whose measured phonon we took from memory), and holes, edges of d or f bands and compounds of Pb, Bi or Po weren't tested."}, "notes": ["Masses are in electron masses, at the polar phonons' energy from each band edge, and α is the Fröhlich coupling. The model leaves out short-range forces, which can trap a carrier whatever its α.", "Here k is in the reciprocal vectors of the cell that is given.", "The remaining notes are on the crystal's structure and ground state.", "A measured crystal that otherwise matches it is reported with a distortion to a lower symmetry, which the calculated one lacks.", "The gap in r²SCAN is typically 20 to 30% too narrow, by our tests."], "caution": "Some of these results are doubtful; see the notes after them.", "values": {"electron_frohlich_coupling": null, "electron_polaron_binding_meV": null, "electron_polaron_mass_m_e": null, "hole_frohlich_coupling": null, "hole_polaron_binding_meV": null, "hole_polaron_mass_m_e": null, "mean_longitudinal_polar_phonon_meV": null}, "structure": {"cell": {"a": 3.959, "c": 18.013}, "sites": [["Li", "4d", 0, 0.5, 0.25], ["Sr", "2a", 0, 0, 0], ["Nb", "4e", 0, 0, 0.3837], ["O", "2b", 0, 0, 0.5], ["O", "4e", 0, 0, 0.2801], ["O", "8g", 0, 0.5, 0.1058]], "relaxed_in": "r²SCAN", "starting_structure": "a calculated one from the Materials Project"}, "ground_state": {"method": "r²SCAN", "program": "dft", "energy_above_hull_meV_per_atom": 11, "magnetic_order": "none"}, "notes_on_the_results": {"notes": ["A vibration at Γ is imaginary, at 79i cm⁻¹, so the crystal would distort. That vibration's kinetic energy is 62% O and 32% Nb.", "ε∞ is 4.73. What follows is for the undistorted crystal, and leaves out any vibration that stays imaginary with the long wave's own field. By the others, 1/ε∞ − 1/ε₀, as a mean over directions, is 0.224. The longitudinal polar modes that screen most lie between 32 and 104 meV. One mean stands for them only roughly. Of all this, only ε∞ counts as a value.", "Electrons, at Γ: the conductivity mass is 0.49, and α uses ⟨√m⟩² = 0.64. Summed over the polar modes, α is 3.17, and with a mean phonon of 57 meV the length √(ħ/2mω) is 10.2 Å. The polaron is bound by 190 meV, and its mass is 1.6. With the band's anisotropy, the coupling is taken to add to the polaron's mass as α = 4.68 would in a round band. By direction and band, the masses run from about 0.30 to 8.7 or more, so one mass stands for them only roughly. None of these numbers for the electrons counts as a value, since the crystal would distort.", "Holes, at the zone-boundary point k = (0.5, 0.5, 0): the conductivity mass is 0.59, and α uses ⟨√m⟩² = 3.4. Summed over the polar modes, α is 7.02, and with a mean phonon of 60 meV the length √(ħ/2mω) is 4.3 Å. The polaron is bound by 487 meV, and its mass is 29. With the band's anisotropy, the coupling is taken to add to the polaron's mass as α = 8.63 would in a round band. By direction and band, the masses run from about 0.96 to 14 or more, so one mass stands for them only roughly. The polaron's binding and mass are unsure, since so strongly coupled a carrier may well trap itself and hop, which a large polaron's model doesn't describe. None of these numbers for the holes counts as a value, since the crystal would distort, and since in some directions their band turns back short of the energy at which its mass is fitted, which can make the conductivity mass several times too light."]}, "run_times": {"this_property": ["r²SCAN DFPT Γ-point phonons, permittivity and Born charges with their ground state (12 atoms, 100 k-points, further k-points of its own for the field's response): 21 s on 16 vCPUs (AMD EPYC).", "r²SCAN single point with band energies, 2 runs (12 atoms, 64 k-points): 6 s (bands at 49 k-points) and 8 s (bands at 42 k-points) on 4 vCPUs (AMD EPYC).", "Together these used 6.5 vCPU-minutes."]}}